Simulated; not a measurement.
{"formula": "Cs2AgF4", "space_group": "I4/mmm", "property": "magnetic ordering temperature, exchange couplings and magnons", "method": {"name": "r²SCAN linear response, with a classical Monte Carlo", "program": "The DFT code and UppASD 6.0.2"}, "notes": ["These values belong to the calculated collinear order, which may well not be the real one, and another order would have others.", "The spins are turned slightly, with all the electrons free to relax, and the energy is mapped on E = −Σ J e·e over pairs of unit vectors, so a positive J favours parallel spins.", "The Curie–Weiss temperature is much rougher than an ordering temperature, and can have the wrong sign where couplings compete.", "A coupling's neighbours are the number of such pairs that an atom of its first site has, on average.", "An element's sites are numbered as they come in the structure.", "The remaining notes are on the crystal's structure and ground state.", "A real form can lie above another if it is made at high pressure or temperature. DFT can also misrank two forms, as r²SCAN puts rutile above anatase, and hcp Co above bcc.", "Without a U, r²SCAN can turn an insulating oxide or halide with moments into a metal.", "r²SCAN can give a metal moments that are too large, or that the real one lacks, and can choose the wrong order."], "caution": "Some of these results are doubtful; see the notes after them.", "values": {"curie_temperature_K": 66, "mean_field_temperature_K": 286, "curie_weiss_temperature_K": 286, "model_keeps_the_order": true, "magnon_bandwidth_meV": 364, "mean_spins_with_what_they_induce_μB": {"Ag": 1.0}, "chief_couplings": [{"pair": "Ag–Ag", "distance_Å": 4.5, "neighbours": 4, "J_meV": 23.1}, {"pair": "Ag–Ag", "distance_Å": 6.37, "neighbours": 4, "J_meV": -1.0}, {"pair": "Ag–Ag", "distance_Å": 7.88, "neighbours": 8, "J_meV": 0.01}, {"pair": "Ag–Ag", "distance_Å": 9.0, "neighbours": 4, "J_meV": -3.2}]}, "measured": ["Measured on Cs2AgF4 (Cmce): Curie temperature 15 K (roughly, by SQUID magnetometry, on a powder).", "Measured on Cs2AgF4 (layered perovskite): Curie temperature 13.95 K (magnetic susceptibility).", "Measured on Cs2AgF4 (Cmce): Curie-Weiss temperature 30 K (from the paramagnetic susceptibility)."], "structure": {"cell": {"a": 4.501, "c": 14.425}, "sites": [["Cs", "4e", 0, 0, 0.3564], ["Ag", "2a", 0, 0, 0], ["F", "4c", 0, 0.5, 0], ["F", "4e", 0, 0, 0.1485]], "relaxed_in": "r²SCAN", "starting_structure": "a calculated one from the Materials Project"}, "ground_state": {"method": "r²SCAN", "program": "dft", "energy_above_hull_meV_per_atom": 12, "magnetic_order": "ferromagnetic", "kind_of_order_is_decided_in_this_method": false}, "notes_on_the_results": {"notes": ["An oxide or a halide without a gap is often a false metal, whose couplings can be far from the real crystal's.", "In this calculation it is a metal. The moments on F1 (0.11 μB) and F2 (0.11 μB) count as induced, and not as spins. Induced moments are by Hirshfeld's partitioning. Divalent silver is like divalent copper, for which KCuF₃ came out over four times too warm, and it has hardly been tested here.", "All of one atom's couplings add up to: Ag +73.9 meV. The model fades them out between 12 and 24 Å, and each sum is of the faded ones, though the chief couplings are given whole.", "In the model this order is stable against every small turn, so no spiral, canting or other order lies lower.", "In one direction its order has next to no stiffness, since its layers or chains are hardly coupled or since couplings cancel, and a lone layer or chain of such spins never quite orders. So the Monte Carlo's figure is only an estimate: the temperature at which the order spreads across the finite sample that was simulated, or across one of its layers. Whether and where the real crystal orders would depend on its anisotropy and on quantum fluctuations, which are left out.", "The magnons are from linear spin-wave theory without anisotropy, and the stiffness D of ħω = Dq² is 46 meV Å², the geometric mean of three principal values that run from 4.7 to 140. That is an exchange stiffness A of 0.13 pJ/m. But the long waves depend too much on distant couplings for that to be given as a value. The higher magnons would be broadened by the electrons' spin flips. The model holds these small moments at a fixed size, so its magnons may be far off.", "The response is on a k-mesh of 864 points, with a smearing of 0.1 eV.", "Moments this small change their size as they turn, which the model leaves out, so the temperatures may be wrong by a factor of two or more.", "A metal's distant couplings converge slowly. In our test on 142 metals of up to 16 atoms, by the force theorem, a k-mesh 1.5 times as fine, with the couplings faded out by 36 Å, changed the mean-field temperature by a median 1%. It changed those stiffnesses and magnon speeds that we would give as values by a median 3%, and one in ten by over 14%, and it reversed the order's stability against small turns in 9 of the metals.", "The remaining notes are on the crystal's structure and ground state.", "The crystal lies 12 meV per atom above another structure of this formula, one from the Materials Project in space group Cmce.", "The magnetic order is undecided, since the lowest states are too close to rank with confidence.", "The Ag ions lie on a symmetry axis and, by a rough count from the net moment, may have their d level partly filled, and no run started from a Jahn–Teller distortion that alternates from ion to ion. So r²SCAN could have missed a gap that needs such a distortion, or an order of the orbitals or charges."]}, "run_times": {"this_property": ["r²SCAN single point (7 atoms, 100 k-points, spin-polarised, light settings): 24 s on 4 vCPUs (Intel Xeon).", "r²SCAN single point with exchange couplings (7 atoms, 864 k-points, spin-polarised): 2.0 min on 8 vCPUs (Intel Xeon).", "UppASD, classical Heisenberg Monte Carlo temperature scan with the model's ground state and spin waves (1 spin and 201 couplings per cell, supercells of some thousands of spins): 2.8 min on 2 vCPUs (AMD EPYC).", "UppASD, classical Heisenberg Monte Carlo temperature scan with the model's ground state and spin waves, repeated with runs 16 times as long (1 spin and 201 couplings per cell, supercells of some thousands of spins): 15 min on 4 vCPUs (AMD EPYC).", "Together these used 85 vCPU-minutes."]}}